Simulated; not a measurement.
{"formula": "Pa2PuO7", "space_group": "R-3m", "property": "altermagnetism and spin splitting", "method": {"name": "r²SCAN", "program": "dft", "known_error": "Its classing of a given order agreed with a second analysis for all 137 antiferromagnets in our tests, so it is as sure as the calculated order and structure."}, "notes": ["These values belong to the calculated collinear order, which may well not be the real one, and another order would have others.", "The values leave out spin–orbit coupling.", "The remaining notes are on the crystal's structure and ground state.", "Few compounds of Pa have been made, so a missing competing phase is likelier than usual.", "A partly filled 5f shell has several states in r²SCAN, and a calculation can end in one that is up to 0.1 eV per atom above the lowest, with another gap and another ranking of the magnetic orders.", "The moments on plutonium are the spins alone, without the orbital moment, which opposes the spin and is usually as large or larger. The real moments on plutonium, and their order, may be quite different, or they may vanish.", "r²SCAN puts the filled 5f levels of plutonium too high and the empty ones too low, so the real gap may be much wider than r²SCAN's, as it was by 1.5 to 2 eV in our tests of three dioxides.", "r²SCAN can choose the wrong magnetic order, or give one to a crystal that really has none."], "caution": "The crystal's structure or ground state is in some doubt; see the notes after the results.", "values": {"is_altermagnet": false, "largest_spin_moment_within_a_sphere_μB": 3.57}, "structure": {"cell": {"a": 3.86, "c": 31.298}, "sites": [["Pa", "6c", 0, 0, 0.4333], ["Pu", "3a", 0, 0, 0], ["O", "3b", 0, 0, 0.5], ["O", "6c", 0, 0, 0.0731], ["O", "6c", 0, 0, 0.2212], ["O", "6c", 0, 0, 0.3583]], "relaxed_in": "r²SCAN", "starting_structure": "a calculated one from the Alexandria database"}, "ground_state": {"method": "r²SCAN", "program": "dft", "energy_above_hull_meV_per_atom": 3, "magnetic_order": "antiferromagnetic"}, "notes_on_the_results": {"notes": ["In the calculated order, spins are opposed in 2/3 of the Pu–Pu pairs at 3.86 Å. The real crystal's pattern can be another.", "It isn't an altermagnet, since a translation takes one spin's atoms to the other's, which makes the two spins' bands the same at every k-point. None of the orders that were searched is one.", "The remaining notes are on the crystal's structure and ground state.", "A distortion to a lower symmetry strains the crystal by up to 0.4% and shifts atoms by up to 0.02 Å, which is averaged out in the structure that is given."]}}